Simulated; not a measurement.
{"formula": "BiFeO3", "space_group": "C2/c", "property": "electric field gradients and quadrupole couplings", "method": {"name": "r²SCAN+U (U = 2.5 eV on Fe)", "program": "dft", "known_error": "In our tests on 74 crystals, none a known magnet or with a U, 83 quadrupole couplings lay typically 10% from the measured ones, but small ones can be far off, and in four salts with nearly degenerate d orbitals Fe's Mössbauer splittings were mostly 1.6 to 3 times too large."}, "notes": ["The gradients are for atoms at rest. Vzz is the tensor's principal value of largest size. A coupling is the size of eQVzz/h, for the isotope's tabulated quadrupole moment Q (Stone, IAEA, INDC(NDS)-0833, 2021, and for Bi arXiv:2503.19488). A site's number counts its element's sites in the structure's order. The gradients are calculated with harder PAW data than usual, which can change the gradients at elements other than Bi by about a tenth.", "Spin–orbit coupling is left out, which can move the gradients at and beside Bi. In our tests it moved some heavy elements' by next to nothing, and Bi's in Bi₂Se₃ by over half.", "The gradients are those of the magnetic state, whose order, uneven filling of the orbitals or slight distortion can give a site a gradient or an asymmetry that the structure's symmetry forbids. Where it makes a site's atoms differ, the largest is given. An NQR line leaves out the hyperfine field of that order, which would split it.", "The remaining notes are on the crystal's structure and ground state.", "In our tests on oxides, the gap in r²SCAN with a U missed measured ones by 0.5 eV on average, and was about as often too wide as too narrow.", "With spin–orbit coupling a gap in r²SCAN+U is usually too narrow, so it needn't be nearer the real one than the gap without.", "r²SCAN+U can choose the wrong magnetic order, or give one to a crystal that really has none."], "caution": "Some of these results are doubtful; see the notes after them.", "structure": {"cell": {"a": 9.579, "b": 5.626, "c": 9.733, "beta": 108.57}, "sites": [["Bi", "8f", 0.1338, 0.1976, 0.6324], ["Fe", "4c", 0.25, 0.25, 0], ["Fe", "4e", 0, 0.2482, 0.25], ["O", "8f", 0.0857, 0.1904, 0.0866], ["O", "8f", 0.1457, 0.0303, 0.8408], ["O", "8f", 0.154, 0.4668, 0.3671]], "relaxed_in": "r²SCAN+U (U = 2.5 eV on Fe)", "starting_structure": "a calculated one from the Alexandria database"}, "values": {"sites": {"Bi": {"Vzz_1e21_V_per_m2": -39.5, "asymmetry": 0.24, "Vzz_axis": "at 50° to its shortest bond (to O)", "isotope": "209Bi", "quadrupole_coupling_size_MHz": 403, "highest_NQR_line_MHz": 66.9}, "Fe1": {"Vzz_1e21_V_per_m2": 4.31, "asymmetry": 0.92}, "Fe2": {"Vzz_1e21_V_per_m2": -1.98, "asymmetry": 0.49}, "O1": {"Vzz_1e21_V_per_m2": -3.4, "asymmetry": 0.09, "isotope": "17O", "quadrupole_coupling_size_MHz": 2.1, "highest_NQR_line_MHz": 0.63}, "O2": {"Vzz_1e21_V_per_m2": -3.73, "asymmetry": 0.18, "isotope": "17O", "quadrupole_coupling_size_MHz": 2.31, "highest_NQR_line_MHz": 0.689}, "O3": {"Vzz_1e21_V_per_m2": -4.69, "asymmetry": 0.19, "isotope": "17O", "quadrupole_coupling_size_MHz": 2.91, "highest_NQR_line_MHz": 0.866}}}, "ground_state": {"method": "r²SCAN+U", "program": "dft", "energy_above_hull_meV_per_atom": 14, "magnetic_order": "ferrimagnetic"}, "notes_on_the_results": {"notes": ["By Löwdin's projections, Bi's p orbital along the axis of Vzz holds 0.63 electrons, and the two across it 0.53 each on average. These counts move charge from anions to cations, so they compare only between sites with like neighbours, and to about 0.03 electron. In our tests an imbalance of under 0.2 electron followed the gradient poorly.", "Where the asymmetry is near 1, Vzz's sign and axis say little.", "The remaining notes are on the crystal's structure and ground state.", "Another structure of this formula, a measured one (COD 2102909) in space group R3c, lies 11 meV per atom below the crystal.", "Its opposed Fe moments are equal, as in an antiferromagnet, and it counts as ferrimagnetic only because no symmetry relates their sites."]}, "run_times": {"this_property": ["r²SCAN+U single point with electric field gradients (20 atoms, 192 k-points, spin-polarised, 800 eV cutoff): 81 s on 16 vCPUs (AMD EPYC).", "r²SCAN+U single point (20 atoms, 192 k-points, spin-polarised): 42 s on 16 vCPUs (AMD EPYC).", "Together these used 33 vCPU-minutes."]}}